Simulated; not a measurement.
{"formula": "MoRhPd2", "space_group": "P4mm", "property": "optical response and colour of a metal", "method": {"name": "r²SCAN", "program": "dft", "known_error": "In our tests on 21 metals, its reflectance near 633 nm missed the measured one by 4 percentage points in the median, but by 19 to 28 in copper, TiN and AuAl₂, and in an earlier test by 38 in VN."}, "notes": ["The spectrum is that of independent particles, without local fields or spin–orbit coupling. The free electrons' damping isn't calculated, but taken as 0.1 eV. The transitions between bands are smeared by 0.1 eV, and their lifetimes, which would smooth peaks and dips, are left out.", "A reflectance is a flat surface's at normal incidence, and the colour is that of its mirror reflection in daylight. They and ε are means over polarisations. The film is free-standing and has that mean ε, and the sunlight is AM1.5G. The sphere is far smaller than the wavelength, and a value for a range is a mean over photon energy.", "The lowest plasmon is taken as the first energy at which ε₁ rises through zero with an ε₂ under 2, or under 5 if that zero is sharp. The strongest peak of energy loss can lie far higher. Over 8 eV ε₁ often grazes zero, so the plasmon can be many eV wide, and another zero could have counted. Its energy hasn't been tested against measurement."], "values": {"unscreened_plasma_energy_of_free_electrons_eV": 6.74, "least_unscreened_plasma_energy_over_polarisations_eV": 4.71, "polarisation_of_plasmon_and_onset": "across c", "lowest_plasmon_eV": 9.45, "interband_onset_eV": null, "reflectance_percent": {"450 nm": 69, "550 nm": 67, "633 nm": 68, "650 nm": 68}, "permittivity_at_633_nm": {"ε1": -11, "ε2": 34}, "interband_ε2": {"0.5 eV": 96, "0.75 eV": 63, "1 eV": 51, "1.25 eV": 43, "1.5 eV": 36, "2 eV": 33, "3 eV": 20, "5 eV": 6.8}, "plasmonic_quality_−ε1/ε2_at_633_nm": 0.33, "colour_CIELAB": {"L*": 86, "a*": 1, "b*": -1, "C*": 1}, "sunlight_absorbed_by_an_opaque_piece_percent": 28, "daylight_through_a_10_nm_film_percent": 12, "width_of_hyperbolic_range_eV": 0.0, "absorption_of_a_small_sphere_in_water_um2_per_um3": {"400 to 700 nm": 8.6, "700 to 1350 nm": 2.9}, "mean_interband_ε2_from_800_to_2500_nm": 54}, "structure": {"cell": {"a": 2.749, "c": 7.802}, "sites": [["Mo", "1a", 0, 0, 0], ["Rh", "1b", 0.5, 0.5, 0.2286], ["Pd", "1a", 0, 0, 0.4879], ["Pd", "1b", 0.5, 0.5, 0.7493]], "relaxed_in": "r²SCAN", "starting_structure": "a calculated one from the Alexandria database"}, "ground_state": {"method": "r²SCAN", "program": "dft", "energy_above_hull_meV_per_atom": 50, "magnetic_order": "none"}, "notes_on_the_results": {"notes": ["The free electrons' plasma energy is 6.74 eV (7.6 across c and 4.7 along c). The plasmon is given for light polarised across c, where the crystal conducts best. With the transitions between bands, the lowest plasmon lies at 9.45 eV, where that polarisation's ε₁ rises through zero and ε₂, with the free electrons' part, is 1.7.", "For light polarised across c, the ε₂ of the transitions between bands is already over 1 at 0.3 eV, the lowest energy that is looked at, so no onset is given. A clear window, in which it stays under 1 just above the plasmon, is looked for only where the plasmon lies under 5 eV.", "The absorption of a small sphere of it in water has no strong, clear peak between 0.5 and 5 eV, but rises to 69 μm² per μm³ by 5 eV. The sphere's plasmon needs ε₁ near −3.5 and a small ε₂."]}, "run_times": {"this_property": ["r²SCAN single point with independent-particle optics (4 atoms, 968 k-points, 484-point k-mesh for the optics, 74 bands, k·p interpolation between the k-points): 47 s on 4 vCPUs (AMD EPYC)."]}}